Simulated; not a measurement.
{"formula": "Sr3AlAs3", "space_group": "Cmce", "property": "point defect", "of": {"defect": "Li on Sr's site", "site": ["Sr", "8f", 0, 0.174, 0.1512]}, "method": {"name": "r²SCAN+rVV10 supercell at one k-point, searched from several starting structures in PBEsol, corrected for its size, and set against HSE06's band edges", "program": "VASP 6.6.1, with our DFT code for the band edges and the permittivity, and pydefect 0.10.1 for the correction", "known_error": "Twenty-four acceptors' levels were 0.26 eV from measured ones on average, and mostly too deep, and localised holes were up to 0.8 eV too deep; formation energies were 0.5 eV off for Schottky and Frenkel pairs, nearly all in halides, and a like calculation of neutral oxygen vacancies was 0.8 eV off."}, "notes": ["Charges from +3 to −1 were calculated, in a supercell of 56 atoms whose images lie 10.1 Å apart. There, at one mean-value k-point, away from Γ, VASP relaxed 15 defect structures with PBEsol, and then, with r²SCAN+rVV10, the best at each charge that the defect held. A relaxation stops, often at its first step in the second functional, once it is predicted to gain under 4 meV more in the first or 8 meV in the second, and that gain is counted. One that runs out of steps may have up to 50 meV left. The size correction (after Kumagai and Oba) uses a static permittivity of 14.7 to 16.5 by axis. Of two sites it is on the one that is lowest at a charge of −1, by 0.14 eV in PBEsol. Its other charges were started only there, and on another site its levels may differ.", "Only the nearest neighbours are listed, so longer bonds may be left out.", "The remaining notes are on the crystal's structure and ground state.", "The gap in r²SCAN+rVV10 is typically 20 to 30% too narrow, by our tests."], "caution": "Some of these results are doubtful; see the notes after them.", "values": {"host_band_gap_eV": 1.58, "stable_charges": [0, -1], "further_charges_may_be_stable": true, "transition_levels": [{"charges": "0/-1", "above_valence_band_eV": 0.29, "below_conduction_band_eV": 1.29, "kind": "hole localised at the defect"}], "formation_energy_with_fermi_level_at_valence_band_top_eV": {"0": 1.38, "-1": 1.67}, "formation_energy_with_fermi_level_in_mid_gap_eV": 0.88, "growth_for_these_energies": {"favours_the_defect": "most", "chemical_potentials_from_elements_at_0_K_eV": {"Li": -1.07, "Sr": -2.16}, "in_equilibrium_with": ["solid SrAs from the Materials Project", "solid LiSrAlAs₂ from our own calculations"]}, "unpaired_electrons": {"0": 1, "-1": 0}, "capture_of_a_carrier": {"charge_before": 0, "captures": "electron", "zero_phonon_line_eV": 1.29, "relaxation_energy_eV": 0.27, "mean_phonon_energy_meV": 23, "huang_rhys_factor": 11.5, "classical_barrier_to_nonradiative_capture_eV": 0.99, "emission_peak_if_radiative_eV": 1.03, "emission_width_at_300_K_eV": 0.28}}, "structure": {"cell": {"a": 19.129, "b": 6.564, "c": 12.688}, "sites": [["Sr", "8f", 0, 0.174, 0.1512], ["Sr", "16g", 0.1769, 0.1877, 0.8687], ["Al", "8d", 0.4153, 0, 0], ["As", "8f", 0, 0.2096, 0.3976], ["As", "16g", 0.1586, 0.2042, 0.6201]], "relaxed_in": "r²SCAN+rVV10", "starting_structure": "a measured one from the Crystallography Open Database"}, "ground_state": {"method": "r²SCAN+rVV10", "program": "our DFT code", "energy_above_hull_meV_per_atom": 0, "magnetic_order": "none"}, "notes_on_the_results": {"notes": ["Aligned by the mean electrostatic potential, HSE06's valence-band top lies 0.23 eV below r²SCAN+rVV10's, and its conduction-band bottom 0.10 eV above r²SCAN+rVV10's, whose gap is 1.26 eV with the supercell's settings. Unless it is said below, a deep level stays put while those edges move, so its depth changes by that edge's shift.", "At the level (0/−1) the hole is localised on a single As (one with 1 Al and 5 Sr neighbours). Its energy is taken from the orbital that it empties, in the distorted cell with that orbital filled, since r²SCAN would spread it out, and moves with the valence-band top from r²SCAN to HSE06. It isn't known whether the defect can turn positive, since no starting structure put a second hole into the first one's distortion.", "At a charge of −1, it has 6 As at 2.98 to 3.75 Å and 2 Al at 3.20 to 3.23 Å, where Sr had 6 As at 3.11 to 3.57 Å and 2 Al at 3.30 Å. At a charge of 0 the defect has the localised hole. 49% of its orbital is on one As, with 12% on another As nearby. The first As's bond to Al, of 2.44 Å, lengthens by 0.02 Å, and its 5 bonds to Sr, of 3.12 to 3.39 Å, change by between −0.03 and +0.11 Å. Farther out, one Li at 3.19 Å moves most, by 0.41 Å outwards.", "At a charge of 0 the defect can capture an electron from the conduction-band bottom, which frees 1.29 eV. The atoms then move, by 2.6 amu^½ Å in mass-weighted distance, and give 0.27 eV to phonons, so the emission peaks at 1.03 eV. Of that relaxation, 0.10 eV is the correction for the cell's size, mostly for the ions' polarisation beyond it. The motion and its forces are only those within the cell. By the forces that set off that motion, the phonons' mean energy is 23 meV, and so the Huang–Rhys factor is 11. That makes the band 0.18 eV wide at half its height in the cold, and 0.28 eV at 300 K. The two states' parabolas cross 0.99 eV up, which is the classical barrier to capture without light. Any error in HSE06's gap passes into these energies. Stiff modes rule the phonons' mean energy, so the Huang–Rhys factor is a lower bound. In our tests in GaN, this method's emission peaks were 0.15 to 0.9 eV too low.", "The remaining notes are on the crystal's structure and ground state.", "Learned potentials relaxed some other structures of this formula and put them higher, and DFT didn't calculate them, so one may still be lower."]}, "run_times": {"this_property": ["Our DFT code, r²SCAN single point (28 atoms, 12 k-points): 18 s on 4 vCPUs (AMD EPYC).", "Our DFT code, r²SCAN single point (28 atoms, 48 k-points): 16 s on 16 vCPUs (AMD EPYC).", "Our DFT code, r²SCAN single point with band energies (28 atoms, 12 k-points, bands at 31 k-points): 17 s on 16 vCPUs (AMD EPYC).", "Our DFT code, r²SCAN single point with band energies (28 atoms, 12 k-points, bands at 4 k-points): 22 s on 4 vCPUs (AMD EPYC).", "Our DFT code, HSE06 single point (28 atoms, 12 k-points): 2.5 min on 32 vCPUs (AMD EPYC).", "Our DFT code, r²SCAN single point with band energies (28 atoms, 45 k-points, bands at 4 k-points): 46 s on 4 vCPUs (Intel Xeon 6975P-C).", "Our DFT code, r²SCAN DFPT Γ-point phonons, permittivity and Born charges with their ground state (28 atoms, 45 k-points, further k-points of its own for the field's response): 18 min on 16 vCPUs (AMD EPYC).", "pydefect, finite-size charge corrections, 24 runs: 2 to 5 s each on 4 vCPUs (AMD EPYC), summing to 62 s.", "Its runs, timed or not, include those on the perfect crystal, and any on an element, but not those behind its hull of competing phases."]}}